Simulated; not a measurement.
{"film": "amorphous In–Ga oxide (In:Ga = 3:1)", "defect": "one added H", "method": "Plane-wave PAW DFT in VASP 6.6.1, with the potentials In_d, Ga_d_GW, Zn, O and H, at 450 eV, in a periodic amorphous cell of about 72 metal atoms, made self-consistent at the one k-point (¼, ¼, ¼). Each run begins with a rough one in PBEsol, which in a charged cell gives a BRMIX warning, as it starts from neutral atoms. Every run is a single point at a structure that r²SCAN relaxed in our DFT code, in a cell that a learned potential had quenched. A defect's structure is a minimum from a search about one site. It needn't be the lowest there, nor its charge the stable one. The cell has one defect for about 100 O, and a uniform background cancels any charge. Its O are matched to the perfect film's by the least movement, which also names any vacant site, and a distance from the defect is from the nearest of that site and its H. r²SCAN and LAK are meta-GGAs, and HSE06 is a screened hybrid. A shift is a core electron's binding energy, as XPS sees it, less its element's mean in the perfect cell. An initial-state shift has no hole, and is that of the depth of r²SCAN's 1s level, for the metals too. A shift with the hole comes from the cost in total energy of taking an electron from one atom's O 1s, In 3d, Ga 2p or Zn 2p shell and out of the cell, while the valence electrons relax, without spin, and the atoms and the other core electrons are held. That cost less the 1s level's depth is set against its mean over eight O, or two atoms of that metal, drawn at random from the perfect cell, and the difference is added to the initial-state shift. A defect's cell is aligned with the perfect one on the levels of the half of the atoms that lie furthest from the defect. The atoms described are any hydroxyl's O, the nearest metal to any H on metal and, where electrons are trapped, the nearby metal or pair of metals whose spheres gain most s electrons in r²SCAN. Beside an H, those must also match the metals that hold the electrons in our DFT code. If that leaves no O or no metal, the most changed one is added, which is that within 4 Å whose 1s level the defect moves most, up or down. In, Ga and Zn count as bonded to O within 2.65, 2.35 and 2.5 Å, and to H within 2.45, 2.2 and 2.25, and H to O within 1.3.", "film's_making": "The film is modelled by 8 cubic, periodic and stoichiometric cells of 180 atoms, with no surface and no hydrogen of their own. A learned potential cooled each from a melt, at 10 K/ps from 1,900 to 700 K, at no pressure. r²SCAN relaxed the cells to zero pressure, though a cube keeps a shear stress of about 1 GPa, and aged them: it put a vacancy (neutral, and +2) or a proton at each O, or a hydride beside each metal atom, relaxed, undid that and relaxed again, and kept any form that was over 0.04 eV lower with no O–O or metal–metal bond. A wider search can still find lower ones. A sputtered or ALD film isn't made so, and its structure may differ.", "known_errors": "An initial-state shift can have the wrong sign beside a defect: in our first 450 or so defects, r²SCAN's hole added 0.4 to 1.0 eV at a hydroxyl, and took 0.3 to 1.0 eV from a metal with trapped electrons, 0.2 ± 0.1 from a hydride's metal and 0.1 ± 0.2 from an O beside a vacancy. Beside a charged defect that was alone, with no free carriers, the shifts would be roughly 0.2 eV higher for each positive charge and lower for each negative one, which can be 100% of them, and that isn't added. The few drawn atoms leave the zero of the shifts with a hole unsure by about 0.04 eV, or 8% of a shift of 0.5 eV. In five defects' cells, a cutoff of 600 eV or four k-points moved r²SCAN's shifts by at most 0.01 eV, or 2% of their mean size. Between gases, such shifts were within about 5% of those of PySCF with all electrons, though each metal had only two or three gases. No larger cell was tried, and no second code has repeated a film.", "lab_check": "Against hydroxyls' measured O 1s shifts in eight crystalline hydroxides and oxyhydroxides, r²SCAN's were 14% (0.16 eV) off on average, mostly too small, which passes our bar of 25%. LAK's and HSE06's were 12% off. In amorphous InGaZnO₄, ZnGa₂O₄ and ZnAl₂O₄, seven separations of O 1s from a metal's line, less the same in that metal's own oxide, were 92% (0.23 eV) off in r²SCAN, which misses that bar, though the sources themselves scatter by 0.1 to 0.3 eV. The shifts of metal–metal bonds in GaSe and InSe had the right sign and were 33% too small, but are too few for a test. No shift at a vacancy or a hydride was checked.", "series": "XPS shifts: added H atoms in amorphous In–Ga oxide (In:Ga = 3:1)", "cell": {"name": "cell 5, site 76", "atoms_with_no_defect": "In54 Ga18 O108", "side_Å": 13.21, "film's_density_g/cm³": 6.51}, "charge": "+1", "hydrogen_is": "a hydroxyl", "atoms_within_4_Å_of_the_defect_or_described_below,_by_their_numbers_in_this_cell,_xyz_in_Å": "H 180: 0.00 0.00 0.00; O 177: -0.06 -0.47 -0.85; O 124: -0.55 1.80 0.35; Ga 68: -0.41 1.60 -1.51; O 88: 2.36 -0.33 0.57; In 50: 1.00 -1.52 1.83; In 9: 1.93 -0.76 -1.56; O 163: -2.63 -0.39 0.11; O 160: -0.11 0.13 2.66; In 3: -1.96 0.81 1.71; In 24: -1.65 -2.06 -0.73; O 76: 1.37 1.80 -1.90; O 121: 0.00 -2.92 0.49; O 171: -1.20 0.79 -2.97; Ga 59: 0.12 3.30 1.24; In 21: 3.06 1.58 1.16; O 99: 0.74 -1.69 -3.17; O 110: 1.88 3.31 0.80; O 128: 2.83 -2.56 -1.01; Ga 58: -3.73 0.02 -1.35; O 80: -1.29 3.22 -1.99; O 179: -2.94 -1.30 -2.37", "atoms": [{"line": "O 1s of atom 177", "is": "a hydroxyl's O", "neighbours_(and_how_many_O_each_metal_has)": "In at 2.13 Å (6 O), Ga at 2.20 Å (5 O), In at 2.25 Å (6 O); H at 0.974 Å", "from_the_defect_Å": 0.97, "in_the_perfect_film": "Ga at 2.02 Å (5 O), In at 2.08 Å (6 O), In at 2.14 Å (6 O), In at 2.64 Å (6 O)", "moved_from_there_Å": 0.15, "initial-state_shift_in_r²SCAN_eV": 1.13, "of_which_the_change_from_the_perfect_film_eV": 1.38, "shift_with_the_hole_eV": {"r²SCAN": 1.81, "LAK": 1.94, "HSE06": 1.83}}, {"line": "In 3d of atom 9", "is": "the most changed metal within 4 Å", "neighbours": "O at 2.08, 2.09, 2.13, 2.21, 2.21 and 2.64 Å; nearest metal Ga at 3.25 Å", "from_the_defect_Å": 2.59, "in_the_perfect_film": "O at 2.08, 2.10, 2.10, 2.23, 2.24 and 2.60 Å; nearest metal Ga at 3.11 Å", "moved_from_there_Å": 0.06, "initial-state_shift_in_r²SCAN_eV": 0.27, "of_which_the_change_from_the_perfect_film_eV": 0.29, "shift_with_the_hole_eV": {"r²SCAN": 0.34, "LAK": 0.35, "HSE06": 0.35}}], "other_atoms_within_4_Å": {"columns": "the atom (and its neighbours), its distance from the defect in Å, its initial-state shift in r²SCAN, and the change in that from the perfect film, in eV", "rows": ["O 124 (InGa2) 1.92 0.11 0.26", "Ga 68 (5 O) 2.24 -0.02 0.29", "O 88 (In4) 2.45 0.37 0.21", "In 50 (5 O, was 6 O) 2.58 0.75 0.20", "O 163 (In2Ga) 2.66 -0.38 0.14", "O 160 (In3Ga) 2.66 0.43 0.13", "In 3 (6 O) 2.73 -0.22 0.14", "In 24 (6 O) 2.74 0.29 0.21", "O 76 (In3Ga) 2.95 0.16 0.20", "O 121 (In4) 2.97 0.45 0.24", "O 171 (InGa2) 3.30 -0.08 0.20", "Ga 59 (4 O) 3.53 0.20 0.08", "In 21 (5 O) 3.64 0.09 0.11", "O 99 (InGa2) 3.66 0.58 0.15", "O 110 (In2Ga) 3.89 0.05 0.01", "O 128 (In3Ga) 3.95 0.19 0.16", "Ga 58 (4 O) 3.96 -0.48 0.11", "O 80 (In3Ga) 3.99 0.17 0.31", "O 179 (In2Ga) 4.00 -0.36 0.09"]}, "initial-state_shifts_in_r²SCAN_of_the_cell's_107_O_other_than_a_hydroxyl's": {"mean_change_from_the_perfect_film_of_the_12_within_4_Å_eV": 0.17, "greatest_eV": {"here": 0.94, "at_the_same_sites_in_the_perfect_film": 0.96}, "number_over_+0.8_eV": {"here": 1, "at_the_same_sites_in_the_perfect_film": 1}}, "rough_addition_to_the_shifts_beside_the_defect_if_it_were_alone,_with_no_background_or_free_carriers,_as_a_point_charge_in_the_film's_calculated_static_permittivity_eV": 0.17, "mean_seconds_for_one_hole_on_16_vCPUs,_with_the_last_two_starting_from_r²SCAN's_orbitals": {"the start in PBEsol": 203, "r²SCAN": 336, "LAK": 522, "HSE06": 2275}, "run_times": ["r²SCAN ground state, with core levels and field gradients, in VASP, 2 runs (180 to 181 atoms): 562 to 858 s each on 16 vCPUs (AMD EPYC, Intel Xeon).", "single points with a core hole in r²SCAN, then LAK, then HSE06, in VASP, 2 runs (181 atoms): 2,722 to 3,954 s each on 16 vCPUs (AMD EPYC).", "LAK ground state, with core levels and field gradients, in VASP (181 atoms): 1,465 s on 16 vCPUs (AMD EPYC).", "HSE06 ground state, with core levels and field gradients, in VASP (181 atoms): 3,490 s on 16 vCPUs (Intel Xeon)."]}